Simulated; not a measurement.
{"formula": "LiVO(AsO4)", "space_group": "Pnma", "property": "effective masses", "method": {"name": "r²SCAN+U without spin–orbit coupling or phonons, as the bare bands' conductivity masses, averaged over each edge's carriers at 300 K", "program": "The DFT code and BoltzTraP2 26.3.1"}, "notes": ["A carrier's mass is the harmonic mean over directions.", "The distance to the next band is the least at one k-point, among the states within 0.1 eV of the edge.", "The moments are held in their order, which a real crystal may have lost at 300 K. Another order, even of nearly the same energy, can halve or double a heavy mass.", "Values are capped at 50 mₑ. A heavier mass is only rough, and the interpolation's noise can make it far too light.", "These masses can depend strongly on the U, and with the same U two codes differed by a quarter in one of our tests. Real carriers in such a crystal may hop as small polarons, which are left out.", "Coordinates of k are in the reciprocal axes of the conventional cell.", "The remaining notes are on the crystal's structure and ground state.", "r²SCAN+U can choose the wrong magnetic order, or give one to a crystal that really has none.", "A U can give moments to a compound with one d electron that really has none, as it does the metal SrVO₃, and VO₂, whose ions really pair."], "caution": "Some of these results are doubtful; see the notes after them.", "structure": {"cell": {"a": 7.525, "b": 6.472, "c": 7.457}, "sites": [["Li", "4a", 0, 0, 0], ["V", "4c", 0.1723, 0.25, 0.2739], ["As", "4c", 0.3758, 0.25, 0.874], ["O", "4c", 0.0626, 0.25, 0.5055], ["O", "4c", 0.1885, 0.25, 1.0009], ["O", "4c", 0.3828, 0.25, 0.3313], ["O", "8d", 0.1266, 0.5451, 0.2346]], "relaxed_in": "r²SCAN+U (U = 1 eV on V)", "starting_structure": "a measured one from the Crystallography Open Database"}, "values": {"electron_mass_mₑ": 2.4, "electron_masses_by_direction_mₑ": {"along b": 1.3, "along a": 2.2, "along c": 31}, "electron_density_of_states_mass_mₑ": 3.2, "effective_density_of_conduction_states_at_300_K_per_cm3": 1.4e+20, "conduction_bottom_at": "zone-boundary point k = (0, 0.5, 0.5)", "distance_to_the_next_conduction_band_of_its_spin_eV": 0.06, "hole_mass_mₑ": 14, "hole_masses_by_direction_mₑ": {"along b": 5.0, "along a": "over 50", "along c": "over 50"}, "hole_density_of_states_mass_mₑ": 20, "effective_density_of_valence_states_at_300_K_per_cm3": 2.2e+21, "valence_top_at": "near k = (0, 0, 0.33)", "distance_to_the_next_valence_band_of_its_spin_eV": 0.0}, "ground_state": {"method": "r²SCAN+U", "program": "dft", "energy_above_hull_meV_per_atom": 0, "magnetic_order": "antiferromagnetic"}, "notes_on_the_results": {"notes": ["Holes, whose edge lies at a point near k = (0, 0, 0.33): 5.00 mₑ along b, 150 along a and 160 along c, with a harmonic mean of 14.1. Their density-of-states mass, with all bands and valleys, is 19.6 mₑ. At the edge's own wavevector, the next band of its spin lies 0.02 eV lower. Among the states within 0.1 eV of the edge, that vertical distance falls to zero.", "HSE06 puts the valence top at zone-boundary point k = (0, 0, 0.5), so the holes' masses may differ from these.", "The gap of these bands, 1.85 eV, is well under HSE06's, 3.47, but HSE06 can overstate the gaps of such compounds, so either may be the nearer."], "on_the_method": {"known_error": "We have no test on magnets or on bands as narrow as its holes', whose masses depend strongly on the functional and the U, and whose real carriers often hop as small polarons."}}, "run_times": {"this_property": ["r²SCAN+U single point with band energies, 6 runs (32 atoms, 120 k-points, spin-polarised): from 34 s (bands at 1 k-point) to 3.2 min (bands at 320 k-points) on 16 vCPUs (AMD EPYC), summing to 12 min.", "BoltzTraP2, band interpolation and Boltzmann transport (32 atoms, 12 bands, 435 irreducible k-points): 8 s on 4 vCPUs (AMD EPYC).", "Together these used 3.2 vCPU-hours."]}}